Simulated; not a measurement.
{"series": "on bare Ir(111): HfL₄ dissociates at its bond to L", "what_changes": "the ligand L", "about": "These values are gathered from the members' own records, and the series may have further members that aren't given here. A pair of members is compared in the methods that have both. The methods disagree on it if two put it in opposite orders, each by more than any stated margin, and it's otherwise too close to tell if one is within that margin. Signs are counted likewise. A percentage is null where the mean size is within the margin. Agreement between methods doesn't show that they're right.", "quantities": [{"quantity": "the adsorption energy, in eV", "methods_and_checks": ["Plane-wave PAW DFT on slabs in the DFT code, with no zero-point terms. A learned potential proposed the structures, r²SCAN+rVV10 converged them, and any other method is a single point on those. This sort of step missed our check against measurements. Against 10 barriers from the gas to the dissociation of H₂, CH₄ and NH₃ on elemental metals, derived from experiments, r²SCAN+rVV10 was off by 0.34 eV on average (55% of their mean size), and too low in 9. Of 24 differences over 0.3 eV between those cases, r²SCAN+rVV10 had the right sign in 24, and was off by 0.26 eV (35%) on average. Most of the references are for a rigid face, where ours relaxes. That of H₂ on Ru is on the way in from the gas, where ours is a later saddle. No precursor was checked. RPBE has no dispersion term, so can put a state that dispersion binds, as it does a large adsorbed molecule, far too high. The methods' agreement is therefore also counted without it."], "members": [{"member": "Cl", "note": "Its own record lists a doubt.", "r²SCAN+rVV10": -2.29, "rev-vdW-DF2": -1.74, "RPBE": 0.09}, {"member": "NMe₂", "note": "Its own record lists a doubt. Its path starts with one bond already parted, for which no saddle was located.", "r²SCAN+rVV10": -4.11, "rev-vdW-DF2": -3.38, "RPBE": -0.07}], "agreement": {"margin": 0.03, "all methods but RPBE": {"on_each_member's_sign": {"agree": 2, "disagree": 0}, "on_each_pair's_order": {"agree": 1, "disagree": 0}}, "all methods": {"on_each_member's_sign": {"agree": 1, "disagree": 1}, "on_each_pair's_order": {"agree": 1, "disagree": 0}}, "rev-vdW-DF2 against r²SCAN+rVV10": {"on_each_member's_sign": {"agree": 2, "disagree": 0}, "on_each_pair's_order": {"agree": 1, "disagree": 0}, "mean_difference": 0.64, "mean_absolute_difference_as_percent_of_the_mean_size": 20.0, "mean_absolute_difference_in_changes_between_members_as_percent_of_their_mean_size": 9.9}, "RPBE against r²SCAN+rVV10": {"on_each_member's_sign": {"agree": 1, "disagree": 1}, "on_each_pair's_order": {"agree": 1, "disagree": 0}, "mean_difference": 3.21, "mean_absolute_difference_as_percent_of_the_mean_size": 100.3, "mean_absolute_difference_in_changes_between_members_as_percent_of_their_mean_size": 91.2}}}, {"quantity": "the reaction energy, in eV", "methods_and_checks": ["Plane-wave PAW DFT on slabs in the DFT code, with no zero-point terms. A learned potential proposed the structures, r²SCAN+rVV10 converged them, and any other method is a single point on those. This sort of step missed our check against measurements. Against 10 barriers from the gas to the dissociation of H₂, CH₄ and NH₃ on elemental metals, derived from experiments, r²SCAN+rVV10 was off by 0.34 eV on average (55% of their mean size), and too low in 9. Of 24 differences over 0.3 eV between those cases, r²SCAN+rVV10 had the right sign in 24, and was off by 0.26 eV (35%) on average. Most of the references are for a rigid face, where ours relaxes. That of H₂ on Ru is on the way in from the gas, where ours is a later saddle. No precursor was checked. RPBE has no dispersion term, so can put a state that dispersion binds, as it does a large adsorbed molecule, far too high. The methods' agreement is therefore also counted without it."], "members": [{"member": "Cl", "note": "Its own record lists a doubt.", "r²SCAN+rVV10": -1.95, "rev-vdW-DF2": -1.45, "RPBE": 0.27}, {"member": "NMe₂", "note": "Its own record lists a doubt.", "r²SCAN+rVV10": -3.97, "rev-vdW-DF2": -3.11, "RPBE": 0.54}], "agreement": {"margin": 0.03, "all methods but RPBE": {"on_each_member's_sign": {"agree": 2, "disagree": 0}, "on_each_pair's_order": {"agree": 1, "disagree": 0}}, "all methods": {"on_each_member's_sign": {"agree": 0, "disagree": 2}, "on_each_pair's_order": {"agree": 0, "disagree": 1}}, "rev-vdW-DF2 against r²SCAN+rVV10": {"on_each_member's_sign": {"agree": 2, "disagree": 0}, "on_each_pair's_order": {"agree": 1, "disagree": 0}, "mean_difference": 0.68, "mean_absolute_difference_as_percent_of_the_mean_size": 23.0, "mean_absolute_difference_in_changes_between_members_as_percent_of_their_mean_size": 17.8}, "RPBE against r²SCAN+rVV10": {"on_each_member's_sign": {"agree": 0, "disagree": 2}, "on_each_pair's_order": {"agree": 0, "disagree": 1}, "mean_difference": 3.36, "mean_absolute_difference_as_percent_of_the_mean_size": 113.7, "mean_absolute_difference_in_changes_between_members_as_percent_of_their_mean_size": 113.4}}}]}